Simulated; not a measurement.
{"formula": "Ca5(BO3)3F", "space_group": "Cm", "property": "point defect", "of": {"defect": "Cl on O's site", "site": ["O", "4b", 0.4321, 0.2282, 0.2368]}, "method": {"name": "r²SCAN supercell at one k-point, searched from several starting structures in PBEsol, corrected for its size, and set against HSE06's band edges", "program": "VASP 6.6.1, with our DFT code for the band edges and the permittivity, and pydefect 0.10.1 for the correction"}, "notes": ["Charges from +1 to −1 were calculated, in a supercell of 72 atoms whose images lie 9.7 Å apart. There, at one mean-value k-point, away from Γ, VASP relaxed eleven defect structures with PBEsol, and then, with r²SCAN, the best at each charge that the defect held. A relaxation stops, often at its first step in the second functional, once it is predicted to gain under 4 meV more in the first or 8 meV in the second, and that gain is counted. One that runs out of steps may have up to 50 meV left. The size correction (after Kumagai and Oba) uses a static permittivity of 7.2 to 14.9 by axis. Of three sites it is on the one that is lowest at a charge of +1, by 0.04 and 0.31 eV in PBEsol. Its other charges were started only there, and on another site its levels may differ. Of the five sites that O has, only three were calculated.", "Only the nearest neighbours are listed, so longer bonds may be left out.", "The remaining notes are on the crystal's structure and ground state.", "The gap in r²SCAN is typically 20 to 30% too narrow, by our tests."], "caution": "Some of these results are doubtful; see the notes after them.", "structure": {"cell": {"a": 8.122, "b": 16.041, "c": 3.534, "beta": 100.77}, "sites": [["Ca", "2a", 0, 0, 0], ["Ca", "4b", 0.112, 0.3824, 0.2933], ["Ca", "4b", 0.235, 0.1783, 0.6357], ["B", "2a", 0.3542, 0, 0.6758], ["B", "4b", 0.4194, 0.304, 0.0495], ["O", "2a", 0.1822, 0, 0.5869], ["O", "4b", 0.0569, 0.1453, 0.06], ["O", "4b", 0.2639, 0.3272, 0.8476], ["O", "4b", 0.4321, 0.2282, 0.2368], ["O", "4b", 0.4413, 0.0742, 0.7212], ["F", "2a", 0.7952, 0, 0.3928]], "relaxed_in": "r²SCAN", "starting_structure": "a measured one from the Crystallography Open Database"}, "values": {"stable_charges": null, "transition_levels": null, "formation_energy_with_fermi_level_at_valence_band_top_eV": null, "formation_energy_with_fermi_level_in_mid_gap_eV": null}, "ground_state": {"method": "r²SCAN", "program": "our DFT code", "energy_above_hull_meV_per_atom": 4, "magnetic_order": "none"}, "notes_on_the_results": {"notes": ["The band edges are HSE06's, by our DFT code, 6.0 eV apart. Aligned by the mean electrostatic potential, HSE06's valence-band top lies 0.81 eV below r²SCAN's, and its conduction-band bottom 0.34 eV above r²SCAN's, whose gap is 4.90 eV with the supercell's settings. Unless it is said below, a deep level stays put while those edges move, so its depth changes by that edge's shift.", "The defect's levels aren't settled, since at a charge of 0 a run didn't finish or didn't settle, and at a charge of −1 the whole cell rearranged. Started from the same rearrangement, the perfect supercell gains nothing that matters in PBEsol, so the rearrangement is the defect's own, and reaches too far for this cell.", "The study goes on without counting those runs of the defect, so none of the numbers below is settled. That leaves no calculated state at a charge of −1, though one there may be stable. It may lie far lower, so any formation energy below may be far too high, and any charge beyond those that were calculated is a guess. As the Fermi level rises through the gap, the defect's charge goes from +1 to 0. (+1/0) lies 3.87 eV above the valence-band top and 2.18 eV below the conduction-band bottom: its electron traps itself on and around one B (one with 1 Cl and 2 O neighbours). That comes from the closed shell's own orbital, counted from the band edge, which avoids the self-interaction that spreads such a carrier. This level moves with that edge, so HSE06's shift is no part of its depth. In our tests an electron that spreads this far over its neighbours came out up to 1 eV deeper than in HSE06, where that charge often wasn't stable.", "At a charge of +1, it has 1 B at 1.91 Å and 2 Ca at 2.63 to 2.69 Å, where O had 1 B at 1.38 Å and 2 Ca at 2.28 to 2.46 Å. At a charge of 0 the defect has the trapped electron. 37% of its orbital is on one B, with 42% in all on three O nearby. The B's 2 bonds to O, of 1.31 Å, lengthen by 0.03 Å, and its bond to Cl, of 1.91 Å, lengthens by 0.59 Å. The B moves 0.43 Å out of the plane of those three.", "Formation energy, not settled: 1.96 eV with the Fermi level in mid-gap (−1.06 eV at the valence-band top and 2.81 eV at the conduction-band bottom), under the conditions of growth that favour the defect most, with chemical potentials, counted from the elements at 0 K, of −3.02 eV for Cl and −4.46 eV for O, in equilibrium with solid Ca₃(BO₃)₂ from the Materials Project, solid CaB₆ from the Materials Project, solid B₆O from the Materials Project and solid Ca₂(BO₃)Cl from the Materials Project. Where the energy is below zero, the defect would form until it had moved the Fermi level. These energies put the crystal 4 meV per atom above its competing phases of other formulas, which is within the functional's error, so it is taken as level with them, which narrows the chemical potentials' range or fixes them.", "At a charge of 0 the defect can capture a hole from the valence-band top, which frees 3.87 eV. Its luminescence isn't settled, since its levels aren't, so these numbers are only for information. The atoms then move, by 8.2 amu^½ Å in mass-weighted distance, and give 2.32 eV to phonons, so the emission peaks at 1.54 eV. Of that relaxation, 0.46 eV is the correction for the cell's size, mostly for the ions' polarisation beyond it. The motion and its forces are only those within the cell. By the forces that set off that motion, the phonons' mean energy is 81 meV, and so the Huang–Rhys factor is 29. That makes the band 1.02 eV wide at half its height in the cold, and 1.07 eV at 300 K. The two states' parabolas cross 0.26 eV up, which is the classical barrier to capture without light. Any error in HSE06's gap passes into these energies.", "At a charge of 0 and −1 at least one starting structure didn't settle, or rearranged the whole cell, and is left out.", "These further numbers aren't settled. A state at a charge of −1 isn't counted, since the whole cell rearranged. If it is counted, then by r²SCAN's own states, at +1 and −1, without the trapped one, (+1/−1) lies 1.87 eV below the conduction-band bottom."], "on_the_method": {"known_error": "Twenty donors' levels were 0.15 eV from measured ones on average, but the seven deeper than 0.1 eV were 0.4 off and the worst 1.4; formation energies were 0.5 eV off for Schottky and Frenkel pairs, nearly all in halides, and a like calculation of neutral oxygen vacancies was 0.8 eV off."}}, "run_times": {"this_property": ["Our DFT code, r²SCAN single point (18 atoms, 48 k-points): 20 s on 4 vCPUs (Intel Xeon).", "Our DFT code, HSE06 single point with band energies (18 atoms, 24 k-points, bands at 1 k-point): 33 s on 16 vCPUs (AMD EPYC).", "Our DFT code, r²SCAN single point with band energies (18 atoms, 81 k-points, bands at 4 k-points): 35 s on 4 vCPUs (Intel Xeon).", "Our DFT code, r²SCAN DFPT Γ-point phonons, permittivity and Born charges with their ground state (18 atoms, 48 k-points, further k-points of its own for the field's response): 5 s on one H100 GPU.", "pydefect, finite-size charge corrections, 18 runs: 2 to 5 s each on 4 vCPUs, summing to 48 s.", "Its runs, timed or not, include those on the perfect crystal, and any on an element, but not those behind its hull of competing phases."]}}